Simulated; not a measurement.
{"formula": "C2H16N2Na4O16P4Zn", "space_group": "P-1", "property": "spin–orbit splittings at the band edges", "method": {"name": "r²SCAN with spin–orbit coupling", "program": "dft", "known_error": "In our tests on 11 semiconductors with no atom heavier than tellurium, r²SCAN's split-off energies were typically 5% under the measured ones (in Carrier and Wei, arXiv:cond-mat/0403409), while its gaps are usually too narrow, and its spin splittings have had only one test against measurement (Sakano et al., arXiv:1205.3005)."}, "notes": ["The bands, and so the gap, were made self-consistent with spin–orbit coupling, with no atom moved.", "The crystal has an inversion, which with time reversal keeps every level twofold, so no band's spins are split.", "The remaining notes are on the crystal's structure and ground state.", "The gap in r²SCAN+rVV10 is typically 20 to 30% too narrow, by our tests."], "structure": {"cell": {"a": 5.499, "b": 6.095, "c": 12.282, "alpha": 92.63, "beta": 93.39, "gamma": 93.92}, "sites": [["Na", "2i", 0.0096, 0.5886, 0.8117], ["Na", "2i", 0.3923, 0.4018, 0.3876], ["Zn", "1a", 0, 0, 0], ["C", "2i", 0.4593, 0.9422, 0.2091], ["P", "2i", 0.1478, 0.8958, 0.2518], ["P", "2i", 0.4992, 0.1976, 0.1377], ["O", "2i", 0.0083, 0.8189, 0.1422], ["O", "2i", 0.0797, 0.1125, 0.3033], ["O", "2i", 0.1396, 0.7027, 0.3279], ["O", "2i", 0.2587, 0.2351, 0.0741], ["O", "2i", 0.2808, 0.8484, 0.5482], ["O", "2i", 0.2929, 0.3106, 0.5603], ["O", "2i", 0.2876, 0.821, 0.9365], ["O", "2i", 0.4358, 0.6248, 0.7721], ["N", "2i", 0.484, 0.2466, 0.8623], ["H", "2i", 0.1471, 0.3243, 0.6014], ["H", "2i", 0.1391, 0.8436, 0.5933], ["H", "2i", 0.2199, 0.8061, 0.4732], ["H", "2i", 0.3066, 0.1511, 0.5516], ["H", "2i", 0.3027, 0.2249, 0.8806], ["H", "2i", 0.407, 0.7442, 0.0658], ["H", "2i", 0.41, 0.0444, 0.7202], ["H", "2i", 0.5045, 0.6048, 0.1778]], "relaxed_in": "r²SCAN+rVV10", "starting_structure": "a measured one from the Crystallography Open Database"}, "values": {"r²SCAN_gap_without_the_coupling_eV": 5.54, "r²SCAN_gap_with_the_coupling_eV": 5.54, "valence_top_at": "Γ", "conduction_bottom_at": "Γ", "valence_spin_splitting_meV": 0, "valence_spin_splitting_coefficient_α_eV_Å": 0, "conduction_spin_splitting_meV": 0, "conduction_spin_splitting_coefficient_α_eV_Å": 0}, "ground_state": {"method": "r²SCAN+rVV10", "program": "dft", "energy_above_hull_meV_per_atom": 81, "magnetic_order": "none"}, "notes_on_the_results": {"notes": ["Without the coupling, neither edge is a threefold level that lies clear of the other bands, so no split-off energy is given."]}, "run_times": {"this_property": ["r²SCAN single point, 2 runs (45 atoms): 7 s (24 k-points) and 17 s (108 k-points) on 16 vCPUs (AMD EPYC).", "r²SCAN single point with band energies, 2 runs (45 atoms, 24 k-points): 9 s (bands at 7 k-points) and 25 s (bands at 106 k-points) on 16 vCPUs (AMD EPYC).", "r²SCAN+SOC single point with band energies (45 atoms, 24 k-points, with a search for the band edges over many further k-points): 33 s on 16 vCPUs (AMD EPYC).", "Together these used 24 vCPU-minutes."]}}